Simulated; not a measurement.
{"formula": "V2Ni3Ir4", "space_group": "C2/m", "property": "magnetic ground state among collinear orders", "method": {"name": "r²SCAN", "program": "dft", "known_error": "On metals of V to Ni other than oxides and halides in our tests, it told rightly whether a magnet has a net moment or is an antiferromagnet in 82 of 96, made strong magnets' net moments 14% too large on average, and gave moments to 13 of 22 that have no magnetic order. Its competing phases and elements may have used any of our builds. Put on one zero, their energies agreed within 0.13 meV per atom in nine of ten, but about one magnetic run in fifty ended in another state."}, "notes": ["The moments are spins alone, and a site's is that within a sphere whose radius is about 0.4 of its atom's shortest bond.", "A label such as Ni1 counts that element's sites, in the structure's order.", "The values with spin–orbit coupling rest on a further run, with no atom moved and the spins started along c. All the others leave it out.", "Moments that are too large can reverse the polarisation's sign, as they do in iron.", "In our tests r²SCAN made most magnetic metals' net moments too large, a few by over half. A weak moment can be several times too large, and even a large one may not be real."], "caution": "Some of these results are doubtful; see the notes after them.", "values": {"magnetic_order": "ferromagnetic", "kind_of_order_is_decided_in_this_method": true, "net_moment_μB_per_formula_unit": 1.38, "magnetisation_T": 0.14, "site_moments_μB": {"V": -0.22, "Ni1": 0.4, "Ni2": 0.45, "Ir1": 0.18, "Ir2": 0.14}, "spin_polarisation_at_fermi_level_percent": -19, "with_spin_orbit": {"sizes_of_spin_moments_μB": {"V": 0.15, "Ni": {"from": 0.25, "to": 0.36}, "Ir": 0.11}, "net_spin_moment_μB_per_formula_unit": 1.02}, "without_it_on_the_same_k_points": {"sizes_of_spin_moments_μB": {"V": 0.2, "Ni": 0.43, "Ir": 0.15}, "net_spin_moment_μB_per_formula_unit": 1.36}, "list_of_orders": [{"order": "parallel spins", "energy_meV_per_magnetic_atom": 0}, {"order": "another order (0.1 μB on V, 0.3 μB on only 1/3 of the Ni and 0.1 μB on Ir)", "energy_meV_per_magnetic_atom": 6.5}, {"order": "no moments", "energy_meV_per_magnetic_atom": 6.8}]}, "structure": {"cell": {"a": 8.094, "b": 3.771, "c": 7.808, "beta": 105.67}, "sites": [["V", "4i", 0.3309, 0, 0.7821], ["Ni", "2a", 0, 0, 0], ["Ni", "4i", 0.3339, 0, 0.4518], ["Ir", "4i", 0.0055, 0, 0.338], ["Ir", "4i", 0.3372, 0, 0.1133]], "relaxed_in": "r²SCAN", "starting_structure": "a calculated one from the Alexandria database"}, "ground_state": {"method": "r²SCAN", "program": "dft", "energy_above_hull_meV_per_atom": 66}, "notes_on_the_results": {"notes": ["By their coarse meshes of k-points, the list's energies can be several meV off.", "The polarisation is averaged over about 0.1 eV, and is negative since it favours the minority spin.", "DFT often gives a metal weak moments that the real one lacks, so this one's may not be real.", "This is the lowest state found from 45 collinear starts. The list's distances and energies, per Ni, are from rougher runs with fewer k-points, on the structure relaxed from parallel spins. With the two compared states relaxed and with the full k-points, the best other state lies 5.5 meV per Ni higher."]}}